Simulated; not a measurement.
{"formula": "FePd3", "space_group": "Pm-3m", "property": "relaxed structure and ground state", "method": {"name": "MS2", "program": "VASP 6.6.1", "in_general": "The crystal is relaxed with density functional theory in VASP, a plane-wave PAW code, using MS2, a meta-GGA functional, with spin. DFT starts from a learned potential's guess (PET-MAD or PET-OMat) where that lies near the starting structure, and from the starting structure too where the guess goes far. A few collinear magnetic orders are tried wherever a moment survives, and the relaxation keeps the starting symmetry unless such an order lowers it. All this is at 0 K, for perfectly ordered crystals, without zero-point energy, spin–orbit coupling, a Hubbard U or long-range dispersion forces. VASP gives the energies, forces and stresses, and our own optimiser moves the atoms and the cell, with the stress corrected for the finite cutoff. In our tests, runs on one structure settled in states up to 0.17 eV per atom apart, and volumes were up to 8% too small.", "caveats": ["In our tests on magnetic metals, MS2's runs in VASP on one structure settled in states up to 0.17 eV per atom apart."]}, "structure": {"cell": {"a": 3.837}, "sites": [["Fe", "1a", 0, 0, 0], ["Pd", "3c", 0, 0.5, 0.5]], "relaxed_in": "MS2", "starting_structure": "a calculated one from the Materials Project", "before_relaxation": {"space_group": "Pm-3m", "cell": {"a": 3.865}, "sites": [["Fe", "1a", 0, 0, 0], ["Pd", "3c", 0, 0.5, 0.5]]}}, "values": {"volume_Å3_per_atom": 14.12, "density_g_per_cm3": 11.03, "formation_energy_eV_per_atom": -0.13, "band_gap_eV": 0.0, "magnetic_order": "ferromagnetic", "net_spin_moment_μB_per_formula_unit": 4.47, "largest_atomic_spin_moment_μB": 3.46}, "notes_on_the_results": {"notes": ["Relaxed FePd₃: space group Pm-3m, 4 atoms in the primitive cell, 14.12 Å³ per atom, 11.03 g/cm³", "Neighbours: Fe has 12 Pd at 2.71 Å [cuboctahedron]. Pd has 4 Fe at 2.71 Å and 8 Pd at 2.71 Å [cuboctahedron]. The shortest Fe–Fe distance is 3.84 Å.", "Formation energy: −0.130 eV per atom, from ferromagnetic bcc Fe (space group Im-3m) and fcc Pd (space group Fm-3m, ferromagnetic in MS2, unlike the real metal).", "Magnetism: ferromagnetic, with a net moment of 4.47 μB per formula unit (μ₀M = 0.923 T). The moments within atomic spheres, whose radii are about 0.4 of each atom's shortest bond and so grow with it, are Fe 3.46, Pd 0.38 μB.", "This is the lowest state found from seven collinear starts. On the structure relaxed from parallel spins, rougher runs with fewer k-points give the states these energies in meV per Fe, by the share of Fe–Fe pairs that are opposed: parallel, 0; 1/3 at 3.84 Å, +53; 1/6 at 3.84 Å, +71; 2/3 at 3.84 Å, +98; all at 3.84 Å, +144. With each relaxed and with the full k-points, the best other state lies 71 meV per Fe higher. The list leaves out the state without moments, which lies at +2061.", "Band gap (MS2): none, so it is a metal. The density of states at the Fermi level, averaged over about 0.1 eV, is 0.57 per eV per atom. Its spin polarisation is 53%, in favour of the minority spin."]}, "run_times": {"this_calculation": ["VASP, MS2 single point, 9 runs (light settings): from 62 s (4 atoms, 5×5×5 k-mesh, spin-polarised) to 16 min (8 atoms, 250 k-points, spin-polarised) on 4 vCPUs, summing to 48 min.", "VASP, MS2 single point, 4 runs (spin-polarised): from 8.8 min (8 atoms, 400 k-points) to 74 min (8 atoms, 432 k-points) on 16 vCPUs (AMD EPYC), summing to 2.1 h.", "The learned potential PET-OMat, finite-difference Hessian to precondition DFT's relaxation, 5 runs: from 7 s (4 atoms) to 11 s (8 atoms) on 4 vCPUs, summing to 44 s.", "VASP, MS2 relaxation, 6 runs (spin-polarised): from 4.9 min (4 atoms, 500 k-points, 3 steps) to 87 min (8 atoms, 400 k-points, 3 steps) on 16 vCPUs (AMD EPYC), summing to 3.2 h.", "VASP, MS2 single point with band energies (4 atoms, 2,048 k-points, bands at 85 k-points, spin-polarised): 10 min on 16 vCPUs (AMD EPYC).", "Together these used 91 vCPU-hours."]}}